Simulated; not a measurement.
{"material": "amorphous Ca₀.₆Si₀.₄O₁.₄ on Si", "family": "amorphous insulators on silicon, germanium and other cubic channels", "design": {"channel": "Si", "host": "Ca", "guest": "Si", "share": 0.4, "nitrogen": 0}, "what": "one cell of amorphous Ca₀.₆Si₀.₄O₁.₄", "formula": "Ca28O66Si19", "method": "Quenched from the melt with the learned potential PET-MAD, which also gave the vibrations, and relaxed with its cell in r²SCAN (our DFT code). The gap with vibrations is from one snapshot, so its difference from the gap at rest is noisy. A gap is at Γ. It passes over one filled level for every 20 anions, and up to as many empty ones that are spread over fewer than ten atoms. The optical permittivity is from r²SCAN in VASP.", "check_against_measurements": {"summary": "This method failed its check, against internal photoemission from one group on 12 channels and photoemission from seven groups on silicon. Between channels, a change in the insulator's conduction edge over the channel's valence edge was 0.68 eV off (root mean square), where 0.5 was allowed and predicting no change gives 0.70. A change of insulator was 0.69 eV off for electrons, against 0.64, and 0.87 for holes, against 0.92. Without silica, both were about twice as far off as predicting no change. Against internal photoemission, the conduction edges of insulators other than silica lay 0.5 eV too low on silicon, on average, and 0.5 eV too high on germanium. Barriers for holes were 0.7 eV too high on average, and Al₂O₃'s and HfO₂'s on silicon 0.9 to 2.3 eV too high. Nine of the alloy channels weren't compared, SiGe among them. The channel's gap, which the barrier for electrons subtracts, is unchecked, as are the density, the permittivity and the bonds.", "properties": {}}, "caveats": ["By our own rule, a cell is partly crystallised if its cations' strongest Bragg peak is over half a perfect crystal's. Glassy ones have 0.15 to 0.4 of it, and some lie between.", "The hybrid's gaps of these glasses can miss those of real films by about 2 eV either way. Silica's is 9.9 eV against a measured 8.9 (Afanas'ev and Stesmans, 2000)."], "quench_ps": 14.4, "partly_crystallised": false, "density_g_cm3": 2.861, "optical_permittivity_zz": 2.743, "gap_ev": {"r2scan": 4.352, "hse06": 5.373, "dielectric_dependent_pbe0": 7.159, "dielectric_dependent_pbe0_with_vibrations": 7.129}, "cations": {"Ca": {"anions_around": 6.25, "median_bond_angstrom": 2.406}, "Si": {"anions_around": 4.0, "median_bond_angstrom": 1.628}}, "largest_force_left_ev_angstrom": 0.033, "structure_from_learned_potential": {"lattice_angstrom": [[11.636, 0.0, 0.0], [0.0, 11.636, 0.0], [0.0, 0.0, 11.636]], "sites_fractional": [["O", 0.847, 0.8561, 0.2487], ["O", 0.8079, 0.0938, 0.2709], ["Si", 0.7264, 0.5682, 0.4161], ["Ca", 0.2563, 0.0291, 0.1448], ["Ca", 0.6046, 0.3322, 0.4113], ["O", 0.3782, 0.7616, 0.8612], ["O", 0.8904, 0.3167, 0.904], ["Ca", 0.4222, 0.8152, 0.0569], ["Ca", 0.5439, 0.0771, 0.5537], ["O", 0.4627, 0.9392, 0.6751], ["Ca", 0.6087, 0.0356, 0.277], ["O", 0.2031, 0.4786, 0.849], ["O", 0.9441, 0.9131, 0.7396], ["Ca", 0.8697, 0.006, 0.1103], ["Ca", 0.0947, 0.245, 0.2745], ["Ca", 0.0866, 0.0093, 0.6232], ["Si", 0.1061, 0.0001, 0.3605], ["O", 0.421, 0.9167, 0.23], ["Ca", 0.5653, 0.811, 0.7955], ["O", 0.7198, 0.7116, 0.423], ["O", 0.279, 0.4013, 0.6099], ["O", 0.158, 0.7132, 0.8348], ["Si", 0.4209, 0.2184, 0.2421], ["Ca", 0.29, 0.174, 0.4545], ["O", 0.0855, 0.2489, 0.9842], ["O", 0.9829, 0.399, 0.7068], ["O", 0.2155, 0.9205, 0.7877], ["Ca", 0.6553, 0.7193, 0.2267], ["O", 0.7104, 0.2983, 0.2248], ["O", 0.3277, 0.5157, 0.4183], ["O", 0.5989, 0.7256, 0.0353], ["O", 0.9927, 0.4198, 0.0925], ["Si", 0.7691, 0.1891, 0.5675], ["O", 0.4836, 0.4256, 0.7203], ["O", 0.9416, 0.5441, 0.8717], ["Si", 0.8269, 0.2262, 0.2414], ["Ca", 0.0795, 0.8768, 0.9273], ["O", 0.5713, 0.6155, 0.8485], ["O", 0.3466, 0.2429, 0.7511], ["O", 0.477, 0.1476, 0.1313], ["O", 0.7604, 0.437, 0.7746], ["O", 0.6787, 0.5316, 0.2916], ["Ca", 0.841, 0.4729, 0.2118], ["Si", 0.868, 0.8065, 0.6909], ["O", 0.4763, 0.6889, 0.2819], ["O", 0.472, 0.1542, 0.3561], ["O", 0.2993, 0.7766, 0.647], ["Si", 0.5567, 0.0888, 0.0222], ["Si", 0.9191, 0.7668, 0.1712], ["Ca", 0.3449, 0.0592, 0.818], ["Si", 0.8923, 0.4277, 0.8101], ["O", 0.3949, 0.8512, 0.4629], ["Si", 0.6742, 0.8098, 0.5146], ["O", 0.0365, 0.9047, 0.4364], ["O", 0.7729, 0.7594, 0.7825], ["O", 0.6904, 0.514, 0.0216], ["O", 0.4602, 0.2639, 0.5558], ["Ca", 0.1062, 0.5487, 0.9896], ["Ca", 0.6277, 0.2991, 0.7857], ["O", 0.4633, 0.3502, 0.2384], ["Ca", 0.0763, 0.5835, 0.7158], ["O", 0.1632, 0.3473, 0.4259], ["O", 0.8941, 0.2178, 0.1111], ["Si", 0.3561, 0.8974, 0.5937], ["O", 0.8927, 0.1227, 0.5798], ["O", 0.2831, 0.202, 0.2416], ["O", 0.6937, 0.1408, 0.4599], ["O", 0.8461, 0.6514, 0.1531], ["O", 0.0665, 0.0353, 0.2309], ["Si", 0.5812, 0.5938, 0.987], ["O", 0.7716, 0.3252, 0.5485], ["Ca", 0.9516, 0.3813, 0.5036], ["Ca", 0.6587, 0.5674, 0.6866], ["Ca", 0.1614, 0.3212, 0.7649], ["Si", 0.0888, 0.1226, 0.9189], ["O", 0.105, 0.1172, 0.4364], ["O", 0.2813, 0.0129, 0.578], ["Ca", 0.5883, 0.3565, 0.0872], ["Si", 0.1821, 0.7362, 0.1862], ["O", 0.8638, 0.5416, 0.4235], ["Ca", 0.3793, 0.5355, 0.224], ["O", 0.218, 0.6132, 0.1355], ["Ca", 0.8742, 0.092, 0.7775], ["O", 0.9485, 0.7089, 0.6335], ["O", 0.6331, 0.9164, 0.4372], ["O", 0.5896, 0.7449, 0.603], ["Ca", 0.3785, 0.5457, 0.8491], ["Si", 0.3418, 0.8654, 0.3317], ["O", 0.4652, 0.5272, 0.0302], ["Ca", 0.4597, 0.6494, 0.4643], ["O", 0.2107, 0.8369, 0.0942], ["O", 0.2527, 0.7584, 0.3069], ["Si", 0.9625, 0.3055, 0.0243], ["O", 0.2462, 0.9719, 0.3452], ["O", 0.5902, 0.2035, 0.9486], ["O", 0.4729, 0.9957, 0.9581], ["O", 0.7898, 0.8606, 0.5806], ["Si", 0.2631, 0.7909, 0.7872], ["O", 0.9365, 0.8159, 0.0411], ["O", 0.9739, 0.0503, 0.9491], ["O", 0.9145, 0.3016, 0.3188], ["Ca", 0.8136, 0.667, 0.9539], ["Ca", 0.8471, 0.9861, 0.4245], ["Ca", 0.0074, 0.6956, 0.4477], ["O", 0.0828, 0.1412, 0.78], ["O", 0.6979, 0.1505, 0.6864], ["O", 0.0454, 0.7334, 0.2306], ["Si", 0.2229, 0.4579, 0.4865], ["O", 0.6298, 0.5196, 0.5035], ["O", 0.2041, 0.0633, 0.9637], ["O", 0.1192, 0.5454, 0.524], ["O", 0.663, 0.0248, 0.0839], ["Si", 0.3976, 0.3342, 0.6584]]}, "structure_after_r2scan": {"lattice_angstrom": [[11.48, -0.2, -0.084], [-0.2, 11.9, 0.308], [-0.084, 0.308, 11.534]], "sites_fractional": [["O", 0.8458, 0.8477, 0.2492], ["O", 0.8063, 0.0948, 0.2741], ["Si", 0.7226, 0.5663, 0.4176], ["Ca", 0.265, 0.0341, 0.1361], ["Ca", 0.6034, 0.3319, 0.4082], ["O", 0.3813, 0.747, 0.8718], ["O", 0.8812, 0.3304, 0.914], ["Ca", 0.4304, 0.8081, 0.0769], ["Ca", 0.5351, 0.0736, 0.5529], ["O", 0.4651, 0.9321, 0.6825], ["Ca", 0.6031, 0.041, 0.2813], ["O", 0.2044, 0.4822, 0.8496], ["O", 0.9529, 0.9061, 0.7325], ["Ca", 0.8703, 0.0091, 0.1165], ["Ca", 0.0907, 0.2547, 0.2728], ["Ca", 0.0834, 0.0163, 0.6161], ["Si", 0.1019, 0.0044, 0.3551], ["O", 0.4254, 0.9246, 0.2415], ["Ca", 0.5682, 0.7982, 0.796], ["O", 0.6996, 0.7059, 0.4177], ["O", 0.2856, 0.4072, 0.609], ["O", 0.1507, 0.7148, 0.8511], ["Si", 0.418, 0.2212, 0.2418], ["Ca", 0.2874, 0.1825, 0.4589], ["O", 0.0809, 0.2507, 0.9693], ["O", 0.9836, 0.4094, 0.7124], ["O", 0.2305, 0.9159, 0.8035], ["Ca", 0.6693, 0.7136, 0.2147], ["O", 0.7098, 0.295, 0.2131], ["O", 0.3303, 0.5199, 0.4091], ["O", 0.6094, 0.7231, 0.0222], ["O", 0.0097, 0.4133, 0.0965], ["Si", 0.7668, 0.1775, 0.5638], ["O", 0.4905, 0.4165, 0.7251], ["O", 0.9453, 0.5486, 0.8745], ["Si", 0.8256, 0.2263, 0.2424], ["Ca", 0.0845, 0.8844, 0.9314], ["O", 0.5739, 0.6095, 0.8452], ["O", 0.335, 0.2433, 0.7521], ["O", 0.4785, 0.1574, 0.1338], ["O", 0.7602, 0.4448, 0.7702], ["O", 0.6836, 0.5276, 0.2911], ["Ca", 0.8339, 0.4696, 0.195], ["Si", 0.8759, 0.799, 0.6878], ["O", 0.4805, 0.6867, 0.2463], ["O", 0.4632, 0.1552, 0.3606], ["O", 0.2882, 0.7774, 0.6588], ["Si", 0.55, 0.0929, 0.0255], ["Si", 0.9239, 0.769, 0.1734], ["Ca", 0.3464, 0.0628, 0.8224], ["Si", 0.892, 0.4372, 0.8133], ["O", 0.3911, 0.857, 0.4718], ["Si", 0.6718, 0.8031, 0.5113], ["O", 0.0351, 0.908, 0.4375], ["O", 0.777, 0.7591, 0.7815], ["O", 0.6965, 0.5168, 0.0275], ["O", 0.4607, 0.2635, 0.5623], ["Ca", 0.1151, 0.5564, 0.9905], ["Ca", 0.6439, 0.2906, 0.7663], ["O", 0.4663, 0.35, 0.2371], ["Ca", 0.0868, 0.5874, 0.7168], ["O", 0.1641, 0.3505, 0.427], ["O", 0.9032, 0.2181, 0.1177], ["Si", 0.3525, 0.8958, 0.6039], ["O", 0.8871, 0.108, 0.5727], ["O", 0.2782, 0.2064, 0.2345], ["O", 0.6845, 0.1467, 0.4537], ["O", 0.8573, 0.6502, 0.1548], ["O", 0.0594, 0.0356, 0.2239], ["Si", 0.5862, 0.5921, 0.9856], ["O", 0.7742, 0.3123, 0.5636], ["Ca", 0.9493, 0.3906, 0.5081], ["Ca", 0.6464, 0.5614, 0.6821], ["Ca", 0.158, 0.3265, 0.769], ["Si", 0.0776, 0.1259, 0.9115], ["O", 0.1037, 0.1176, 0.4288], ["O", 0.2845, 0.0126, 0.5813], ["Ca", 0.5831, 0.3507, 0.0737], ["Si", 0.1879, 0.7407, 0.195], ["O", 0.8608, 0.5515, 0.4394], ["Ca", 0.382, 0.528, 0.2131], ["O", 0.2175, 0.6211, 0.1472], ["Ca", 0.8659, 0.0651, 0.7709], ["O", 0.9571, 0.7063, 0.6372], ["O", 0.6362, 0.9146, 0.4372], ["O", 0.5835, 0.7385, 0.6012], ["Ca", 0.3852, 0.5375, 0.8438], ["Si", 0.3366, 0.8805, 0.3404], ["O", 0.4686, 0.521, 0.0284], ["Ca", 0.4604, 0.6591, 0.4377], ["O", 0.2188, 0.8422, 0.1004], ["O", 0.2602, 0.7643, 0.3177], ["Si", 0.9676, 0.308, 0.0248], ["O", 0.2424, 0.9792, 0.3422], ["O", 0.5828, 0.2014, 0.9387], ["O", 0.4531, 0.0023, 0.9793], ["O", 0.7967, 0.8436, 0.571], ["Si", 0.2643, 0.7864, 0.8031], ["O", 0.9376, 0.8234, 0.0426], ["O", 0.9614, 0.0522, 0.9455], ["O", 0.908, 0.3043, 0.3233], ["Ca", 0.8232, 0.6703, 0.9526], ["Ca", 0.8464, 0.9794, 0.4235], ["Ca", 0.0094, 0.6982, 0.4496], ["O", 0.072, 0.1436, 0.7705], ["O", 0.6934, 0.1294, 0.6823], ["O", 0.0506, 0.7417, 0.2392], ["Si", 0.2254, 0.461, 0.4832], ["O", 0.6232, 0.5096, 0.5015], ["O", 0.1933, 0.0673, 0.9585], ["O", 0.1227, 0.5438, 0.5201], ["O", 0.6581, 0.0302, 0.0881], ["Si", 0.3984, 0.3327, 0.6609]]}, "run_times": ["r²SCAN and HSE06 on the channel's crystal in our DFT code (8 atoms): 26 s on 16 vCPUs (Intel Xeon).", "melt, quench and vibrations of the glass with PET-MAD, 6 runs (113 atoms): 1,828 to 2,548 s each on 4 vCPUs (AMD EPYC).", "r²SCAN relaxation of the glass in our DFT code, 6 runs (113 atoms): 233 to 663 s each on 16 vCPUs (AMD EPYC, Intel Xeon).", "levels of the glass in our DFT code, once with HSE06 and twice with dielectric-dependent PBE0, 6 runs (113 atoms): 206 to 513 s each on 16 vCPUs (AMD EPYC, Intel Xeon).", "melt and quench of the insulator on the channel with PET-MAD, 10 runs (229 atoms): 479 to 1,027 s each on 16 vCPUs (Intel Xeon).", "r²SCAN relaxation of the stack in our DFT code, 10 runs (229 atoms): 150 to 307 s each on 16 vCPUs (AMD EPYC, Intel Xeon)."]}